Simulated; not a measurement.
{"formula": "RuTe2", "space_group": "Pnnm", "property": "infrared spectrum", "method": {"name": "r²SCAN, from the harmonic vibrations at Γ and the Born charges", "program": "dft", "known_error": "In our tests of r²SCAN on 200 measured infrared and Raman lines of 41 crystals, half of the frequencies were within 1.6% and nine in ten within 7%, soft ones worst, but no intensity was compared with a measurement."}, "notes": ["By symmetry, the optical modes are 2Ag + 2B1g + B2g + B3g, seen in Raman spectra alone; B1u + 3B2u + 3B3u, seen in infrared spectra alone; and 2Au, seen in neither.", "The lines are at their harmonic, transverse frequencies. Stability away from Γ wasn't calculated. Only some are described one by one, mostly the strongest. Intensities are areas, averaged over directions and for a mole of the formula as it's written. A relative one has the largest as 100, and is null where symmetry forbids the line. Brackets give the direction of the field that is absorbed. Only the main shares of the kinetic energy are given. A line with no motion named may still stretch bonds.", "The values leave out spin–orbit coupling."], "caution": "The crystal's structure or ground state is in some doubt; see the notes after the results.", "values": {"infrared_active_lines": 7, "strongest_line_cm-1": 235, "its_intensity_km_per_mol": 357, "total_intensity_km_per_mol": 1113, "highest_polar_longitudinal_frequency_cm-1": 267, "lines": [{"frequency_cm-1": 106, "symmetry": "Au", "relative_intensity": null, "raman_active": false, "kinetic_energy": "Te 62%, Ru 38%"}, {"frequency_cm-1": 120, "symmetry": "B2u (∥ b)", "relative_intensity": 8, "raman_active": false, "kinetic_energy": "Te 88%"}, {"frequency_cm-1": 153, "symmetry": "B3u (∥ a)", "relative_intensity": 25, "raman_active": false, "kinetic_energy": "Te 88%"}, {"frequency_cm-1": 186, "symmetry": "B2u (∥ b)", "relative_intensity": 21, "raman_active": false, "kinetic_energy": "Ru 92%", "motion": "stretches Ru–Te"}, {"frequency_cm-1": 195, "symmetry": "B3u (∥ a)", "relative_intensity": 28, "raman_active": false, "kinetic_energy": "Ru 81%, Te 19%", "motion": "stretches Ru–Te"}, {"frequency_cm-1": 220, "symmetry": "B3u (∥ a)", "relative_intensity": 68, "raman_active": false, "kinetic_energy": "Ru 78%, Te 22%", "motion": "stretches Ru–Te"}, {"frequency_cm-1": 235, "symmetry": "B2u (∥ b)", "relative_intensity": 100, "raman_active": false, "kinetic_energy": "Ru 68%, Te 32%", "motion": "stretches Ru–Te"}, {"frequency_cm-1": 236, "symmetry": "B1u (∥ c)", "relative_intensity": 63, "raman_active": false, "kinetic_energy": "Ru 72%, Te 28%", "motion": "stretches Ru–Te"}], "all_absorbing_lines_cm-1": [120, 153, 186, 195, 220, 235, 236], "their_relative_intensities": [8, 25, 21, 28, 68, 100, 63]}, "structure": {"cell": {"a": 5.334, "b": 6.441, "c": 4.039}, "sites": [["Ru", "2a", 0, 0, 0], ["Te", "4g", 0.2196, 0.3671, 0]], "relaxed_in": "r²SCAN", "starting_structure": "a measured one from the Crystallography Open Database"}, "ground_state": {"method": "r²SCAN", "program": "dft", "energy_above_hull_meV_per_atom": 0, "magnetic_order": "none"}, "notes_on_the_results": {"notes": ["The Born charges, as means over directions and each element's atoms, are −5.16 for Ru and 2.58 for Te.", "The remaining notes are on the crystal's structure and ground state.", "Without spin–orbit coupling, a narrow gap in r²SCAN of a compound of Sb, Te, Hg or Tl can be too wide as well as too narrow."]}, "run_times": {"this_property": ["r²SCAN DFPT Γ-point phonons, permittivity and Born charges with their ground state (6 atoms, 160 k-points, 640-point k-mesh for the field's response in a reduced basis): 3.1 min on 16 vCPUs (Intel Xeon)."]}}